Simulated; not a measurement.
{"formula": "CdZnSe2", "space_group": "I-42d", "property": "Seebeck coefficient against doping and temperature", "of": {"carriers": "holes"}, "method": {"name": "Boltzmann equation at a constant relaxation time, on r²SCAN's bands with spin–orbit coupling and without rVV10", "program": "The DFT code and BoltzTraP2 26.3.1"}, "notes": ["BoltzTraP2 interpolated the bands from 120 k-points that symmetry leaves distinct, and misses further points near the edges by about 1 meV.", "Each mass is that of one parabolic band with as many holes and the same conductivity or Seebeck coefficient.", "The values without an axis are for grains of all orientations side by side.", "While one sign of carrier conducts, the coefficient depends on how the relaxation time changes with energy, and not on its length. The second set of values has scattering in proportion to the density of states, which in doped crystals missed measurements by more, nearly always falling short, and sometimes had the wrong sign.", "Doping only moves the Fermi level in the static crystal's bands, which is crude at 10²¹ per cm³. Phonon drag and polarons are left out, and whether the crystal can be so doped or so heated isn't calculated.", "The remaining notes are on the crystal's structure and ground state.", "The gap in r²SCAN+rVV10 is typically 20 to 30% too narrow, by our tests."], "caution": "Some of these results are doubtful; see the notes after them.", "structure": {"cell": {"a": 5.895, "c": 11.604}, "sites": [["Cd", "4a", 0, 0, 0], ["Zn", "4b", 0, 0, 0.5], ["Se", "8d", 0.278, 0.25, 0.125]], "relaxed_in": "r²SCAN+rVV10", "starting_structure": "a calculated one from the Alexandria database"}, "values": {"net_doping_per_cm3": [1e+18, 1e+19, 1e+20, 1e+21], "seebeck_coefficient_microvolt_per_K": {"300 K": [502, 308, 136, 47], "600 K": [608, 411, 224, 93], "900 K": [676, 479, 287, 133]}, "seebeck_coefficient_with_scattering_by_density_of_states_microvolt_per_K": {"300 K": [425, 237, 86, 17], "600 K": [533, 337, 156, 41], "900 K": [577, 398, 208, 67]}, "seebeck_coefficient_by_axis_microvolt_per_K": {"a": {"300 K": [503, 308, 135, 47], "600 K": [608, 411, 224, 94], "900 K": [676, 479, 287, 132]}, "c": {"300 K": [500, 306, 136, 46], "600 K": [608, 410, 224, 93], "900 K": [676, 479, 287, 133]}}, "conductivity_over_relaxation_time_1e18_per_ohm_m_s": {"300 K": [0.039, 0.38, 3.7, 30], "600 K": [0.035, 0.35, 3.4, 30], "900 K": [0.033, 0.33, 3.2, 29]}, "conductivity_over_relaxation_time_by_axis_1e18_per_ohm_m_s": {"a": {"300 K": [0.038, 0.38, 3.6, 30], "600 K": [0.035, 0.35, 3.4, 29], "900 K": [0.032, 0.32, 3.2, 29]}, "c": {"300 K": [0.039, 0.39, 3.7, 30], "600 K": [0.036, 0.35, 3.4, 30], "900 K": [0.033, 0.33, 3.2, 29]}}, "undoped_seebeck_coefficient_microvolt_per_K": {"900 K": -521}, "undoped_seebeck_coefficient_with_scattering_by_density_of_states_microvolt_per_K": {"900 K": -715}, "undoped_seebeck_coefficient_by_axis_microvolt_per_K": {"a": {"900 K": -523}, "c": {"900 K": -517}}, "undoped_conductivity_over_relaxation_time_1e18_per_ohm_m_s": {"900 K": 0.0017}, "undoped_conductivity_over_relaxation_time_by_axis_1e18_per_ohm_m_s": {"a": {"900 K": 0.0017}, "c": {"900 K": 0.0017}}, "undoped_carriers_of_each_sign_per_cm3": {"900 K": 7300000000000000.0}, "fermi_level_below_the_valence_band_top_eV": {"300 K": [-0.08, -0.02, 0.07, 0.27], "600 K": [-0.22, -0.1, 0.03, 0.26], "900 K": [-0.4, -0.22, -0.03, 0.23]}, "conductivity_mass_in_electron_masses": {"300 K": [0.73, 0.74, 0.77, 0.94], "600 K": [0.8, 0.8, 0.83, 0.95], "900 K": [0.86, 0.87, 0.88, 0.97]}, "seebeck_mass_in_electron_masses": {"300 K": [1.1, 1.1, 1.1, 1.6], "600 K": [1.2, 1.2, 1.3, 1.7], "900 K": [1.4, 1.4, 1.4, 1.7]}, "highest_power_factor_over_relaxation_time_1e10_W_per_m_K2_s": {"300 K": 6.7, "600 K": 26, "900 K": 51}, "doping_at_that_power_factor_per_cm3": {"300 K": 1e+20, "600 K": 1e+21, "900 K": 1e+21}, "seebeck_coefficient_at_that_power_factor_microvolt_per_K": {"300 K": 120, "600 K": 93, "900 K": 133}, "with_a_coefficient_of_at_least_100_microvolt_per_K": {"highest_power_factor_over_relaxation_time_1e10_W_per_m_K2_s": {"600 K": 25}, "doping_at_that_power_factor_per_cm3": {"600 K": 8e+20}, "seebeck_coefficient_at_that_power_factor_microvolt_per_K": {"600 K": 100}}, "gap_of_these_bands_eV": 1.3}, "ground_state": {"method": "r²SCAN+rVV10", "program": "dft", "energy_above_hull_meV_per_atom": 4, "magnetic_order": "none"}, "notes_on_the_results": {"notes": ["The bands have a gap of 1.30 eV, against a gap of 1.40 eV without spin–orbit coupling.", "Within 0.3 eV of their top, the valence bands have maxima at Γ (one valley) and at Γ (one valley, 0.02 eV lower).", "At 900 K and light doping, the undoped crystal's own electrons and holes shrink the second set's values, which then hang on the gap.", "The undoped values hang on the gap, and the coefficient above all on the assumption that electrons and holes have the same relaxation time. At 900 K they hold only for a perfect crystal, since a real one's defects can outnumber so few carriers. At 300 and 600 K the gap is too wide for the sums to give them.", "The highest power factor is sought among the dopings of 10¹⁷ to 10²¹ per cm³ that give the coefficient the carriers' own sign, and leave the Fermi level within 0.5 eV of the gap. At 600 and 900 K it is still rising at one of those limits. At 600 K its coefficient is under 100 μV/K in size, so the carriers' own conduction of heat would leave a poor thermoelectric."], "on_the_method": {"known_error": "In our only tests with gaps over 1 eV in r²SCAN, on three oxides and TiCoSb, whose gaps reach 2.2 eV, it fell short of all 14 measured coefficients, typically by a third."}}, "run_times": {"this_property": ["r²SCAN single point, 2 runs (8 atoms): 6 s (75 k-points) and 8 s (200 k-points) on 4 vCPUs (AMD EPYC).", "r²SCAN single point with band energies, 2 runs (8 atoms, 75 k-points): 6 s (bands at 3 k-points) and 10 s (bands at 49 k-points) on 4 vCPUs (AMD EPYC).", "r²SCAN+SOC single point with band energies, 4 runs (8 atoms, 75 k-points): from 13 s (bands at 16 k-points) to 28 s (bands at 58 k-points) on 16 vCPUs, summing to 81 s.", "BoltzTraP2, band interpolation and Boltzmann transport (8 atoms, 12 bands, 120 irreducible k-points): 7 s on 4 vCPUs (Intel Xeon).", "BoltzTraP2, band interpolation and search for valleys (8 atoms, 12 bands, 120 irreducible k-points): 8 s on 4 vCPUs (Intel Xeon).", "Together these used 25 vCPU-minutes."]}}